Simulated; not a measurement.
{"formula": "La4Sn2As", "space_group": "I-42d", "property": "relaxed structure and formation energy", "method": {"name": "r²SCAN", "program": "dft", "known_error": "On alloys and other crystals with few anions or none in our tests, it missed measured formation enthalpies by 0.05 eV per atom and volumes by 1.5% on average. Its competing phases and elements may have used any of our builds. Put on one zero, their energies agreed within 0.13 meV per atom in nine of ten, but about one magnetic run in fifty ended in another state."}, "notes": ["A learned potential took the relaxation's first steps, and DFT finished it. No distortion of lower symmetry was looked for, except any that an order of spins or orbitals brings, so the crystal may be unstable against one.", "The values with spin–orbit coupling rest on a further run, with no atom moved and the spins started along c. All the others leave it out.", "The hull is built from a list of measured and predicted phases of these elements, in the same method. Most of those were relaxed by a learned potential and then loosely by DFT, which in a few left the potential's cell as it was.", "The states at the Fermi level are averaged over about 0.1 eV.", "Our list of phases has no other structure of this formula, so none was compared.", "r²SCAN puts grey tin, the reference for Sn, about 0.1 eV per atom too far below white tin, the metal (against the real difference in Mehl et al., arXiv:2010.07168). So a metal's formation energy can be about 0.1 eV too high for each Sn atom, as our fit to measured intermetallics also finds, with a wide scatter. That changes its energy above the hull only where elemental Sn is a competing phase."], "caution": "Some of these results are doubtful; see the notes after them.", "values": {"formation_energy_eV_per_atom": -1.108, "energy_above_hull_meV_per_atom": 44, "cohesive_energy_eV_per_atom": 4.7, "band_gap_eV": 0.0, "states_at_fermi_level_per_eV_per_atom": 0.76, "unenhanced_sommerfeld_coefficient_mJ_per_K2_per_mol_of_atoms": 1.8, "density_g_per_cm3": 6.4, "volume_Å3_per_atom": 32.16, "magnetic_order": "ferromagnetic", "kind_of_order_is_decided_in_this_method": false, "net_moment_μB_per_formula_unit": 0.7, "formation_energy_with_spin_orbit_eV_per_atom": -1.112, "band_gap_with_spin_orbit_eV": 0.0, "dimensions_of_bonding": 3, "is_polar": false, "nearest_neighbours_Å": {"La–As": 3.09, "La–Sn": 3.22}, "neighbours": {"La": "2 As at 3.09 and 3.53 Å, 4 Sn at 3.22 to 3.53 Å and 3 La (1 at 3.63, 1 at 3.75 and 1 at 3.90 Å)", "Sn": "8 La at 3.22 to 3.53 Å", "As": "8 La (4 at 3.09 and 4 at 3.53 Å)"}, "lowest_mixture_of_other_formulas": [{"formula": "La5Sn3", "space_group": "P6_3/mcm", "share_of_atoms": 0.381, "formation_energy_eV_per_atom": -0.832, "structure_is_from": "the Materials Project"}, {"formula": "La4Sn3", "space_group": "I-43d", "share_of_atoms": 0.333, "formation_energy_eV_per_atom": -0.931, "structure_is_by_analogy": true}, {"formula": "LaAs", "space_group": "Fm-3m", "share_of_atoms": 0.286, "formation_energy_eV_per_atom": -1.838, "structure_is_from": "the Materials Project"}], "energy_above_that_mixture_meV_per_atom": 44}, "structure": {"cell": {"a": 9.613, "c": 9.744}, "sites": [["La", "16e", 0.0695, 0.1906, 0.3021], ["Sn", "8d", 0.3795, 0.25, 0.125], ["As", "4a", 0, 0, 0]], "relaxed_in": "r²SCAN", "before_relaxation": {"source": "a guess, made by putting other elements into a structure that a learned potential had relaxed, and scaling its cell", "space_group": "I-42d", "cell": {"a": 9.578, "c": 9.554}, "sites": [["La", "16e", 0.0715, 0.18, 0.3041], ["Sn", "8d", 0.3753, 0.25, 0.125], ["As", "4a", 0, 0, 0]]}}, "notes_on_the_results": {"notes": ["The formation energy is relative to double hcp La, grey Sn and black As (not its usual form).", "The magnetic order is undecided, since the lowest states are too close to rank with confidence. DFT often gives a metal weak moments that the real one lacks, so this one's may not be real.", "Its states at the Fermi level have no value with spin–orbit coupling, since the ground state and the further runs with it and without it don't all have the same net moment, which may or may not be the coupling's doing."]}, "run_times": {"relaxation_and_ground_state": ["The learned potential PET-MAD, first guess at the structure, which DFT may not use (14 atoms): 13 s on 4 vCPUs (Intel Xeon).", "r²SCAN single point, 3 runs (14 atoms): from 22 s (5×5×5 k-mesh, light settings) to 46 s (3×3×3 k-mesh, spin-polarised) on 4 vCPUs (AMD EPYC), summing to 1.9 min.", "r²SCAN single point, 8 runs (14 atoms, spin-polarised): from 16 s to 1.8 min (both of those: 5×5×5 k-mesh, light settings) on 16 vCPUs (AMD EPYC), summing to 7.4 min.", "r²SCAN relaxation (14 atoms, 5×5×5 k-mesh, spin-polarised, 5 steps): 54 s on 16 vCPUs (AMD EPYC).", "r²SCAN single point with band energies (14 atoms, 192 k-points, bands at 59 k-points, spin-polarised): 67 s on 16 vCPUs (AMD EPYC).", "r²SCAN single point with density of states, 2 runs (14 atoms, 45 k-points, 360-point k-mesh for the density of states, spin-polarised): 29 to 32 s each on 16 vCPUs (AMD EPYC).", "r²SCAN+SOC single point with density of states (14 atoms, 45 k-points, 360-point k-mesh for the density of states): 2.3 min on 16 vCPUs (AMD EPYC).", "Together these used 3.5 vCPU-hours."]}}